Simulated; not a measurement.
{"formula": "N2O", "space_group": "Pnma", "property": "effective masses", "method": {"name": "r²SCAN+rVV10 without spin–orbit coupling or phonons, as the bare bands' conductivity masses, averaged over each edge's carriers at 300 K", "program": "The DFT code and BoltzTraP2 26.3.1"}, "notes": ["A carrier's mass is the harmonic mean over directions.", "The distance to the next band is the least at one k-point, among the states within 0.1 eV of the edge.", "Values are capped at 50 mₑ. A heavier mass is only rough, and the interpolation's noise can make it far too light.", "Coordinates of k are in the reciprocal axes of the conventional cell.", "The remaining notes are on the crystal's structure and ground state.", "In a crystal of molecules, the gap in r²SCAN+rVV10 was typically 35 to 45% narrower than by G₀W₀ in our tests."], "caution": "Some of these results are doubtful; see the notes after them.", "structure": {"cell": {"a": 5.878, "b": 5.476, "c": 5.407}, "sites": [["N", "4c", 0.1313, 0.25, 0.099], ["N", "4c", 0.1291, 0.25, 0.8909], ["O", "4c", 0.1321, 0.25, 0.3175]], "relaxed_in": "r²SCAN+rVV10", "starting_structure": "a calculated one from the Materials Project"}, "values": {"electron_mass_mₑ": 2.1, "electron_masses_by_direction_mₑ": {"along c": 1.4, "along b": 2.0, "along a": 4.5}, "electron_density_of_states_mass_mₑ": 3.6, "effective_density_of_conduction_states_at_300_K_per_cm3": 1.7e+20, "conduction_bottom_at": "near k = (0, 0.43, 0)", "distance_to_the_next_conduction_band_eV": 0.0, "hole_mass_mₑ": 4.7, "hole_masses_by_direction_mₑ": {"along c": 2.1, "along b": 6.6, "along a": "over 50"}, "hole_density_of_states_mass_mₑ": 9.4, "effective_density_of_valence_states_at_300_K_per_cm3": 7.2e+20, "valence_top_at": "Γ", "distance_to_the_next_valence_band_eV": 0.0}, "ground_state": {"method": "r²SCAN+rVV10", "program": "dft", "energy_above_hull_meV_per_atom": 194, "magnetic_order": "none"}, "notes_on_the_results": {"notes": ["Holes, whose edge lies at Γ: 2.11 mₑ along c, 6.60 along b and 110 along a, with a harmonic mean of 4.72. Their density-of-states mass, with all bands and valleys, is 9.36 mₑ. At the edge's own wavevector, the next band lies 0.05 eV lower. Among the states within 0.1 eV of the edge, that vertical distance falls to zero.", "The remaining notes are on the crystal's structure and ground state.", "The crystal's relaxation moved far from the starting structure.", "Another structure of this formula, one from the Materials Project in space group P2_13, lies 17 meV per atom below the crystal."], "on_the_method": {"known_error": "We have no test on crystals of molecules or on bands as narrow as its holes', whose masses depend strongly on the functional, and whose real carriers often hop as small polarons."}}, "run_times": {"this_property": ["r²SCAN+rVV10 single point with band energies, 2 runs (12 atoms, 54 k-points): 5 s (bands at 1 k-point) and 14 s (bands at 63 k-points) on 4 vCPUs (Intel Xeon).", "r²SCAN+rVV10 single point with band energies, 4 runs (12 atoms, 54 k-points): from 9 s (bands at 289 k-points) to 11 s (bands at 253 k-points) on 16 vCPUs (Intel Xeon), summing to 38 s.", "BoltzTraP2, band interpolation and Boltzmann transport (12 atoms, 14 bands, 565 irreducible k-points): 7 s on 4 vCPUs (AMD EPYC).", "Together these used 12 vCPU-minutes."]}}